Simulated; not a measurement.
{"formula": "Mg4Pt2AlGe", "space_group": "P-6m2", "property": "orbital make-up of the electronic states", "method": {"name": "r²SCAN, with Löwdin's projections of the states", "program": "our DFT code", "known_error": "In our tests on 61 crystals, our DFT code and VASP agreed within 0.05 eV on a centre and 1 point on a share nine times in ten, but another choice of orbitals often changes a share by 10 to 60% of itself, and typically moves a centre by 0.1 eV, or by 0.3 for an early metal's d and 0.7 for a metal's p."}, "notes": ["Our DFT code projects the states on free atoms' orbitals, made orthogonal by Löwdin's method, and our own script averages over energy, so counts and shares are approximate.", "A shell's centre is the mean energy of the middle 80% of its filled states, over all its element's atoms, and its marks are the means around their 10% and 90% points. Its count includes its share of the bonds, so a formally empty shell has one too.", "Energies are from the Fermi level, and states are counted down to −12 eV, or −17 for Al 3p, Ge 4s and Ge 4p. A shell may have gaps between its marks, so its centre is a mean and needn't be a level. Weight in a distant band can pull a mark far out, and the centre too.", "Densities of states are of both spins, and are converged to about 5%, except beside narrow peaks and in dips. Those at the Fermi level are averaged over about 0.1 eV, so beside a steep edge they take in its tail.", "The rest of the states lies in shells that aren't named, such as most elements' outer s, or in no orbital, as between the atoms. Most metals' empty p shells aren't projected on, so their neighbours' counts and shares take in part of that weight.", "These states are calculated without spin–orbit coupling, which would split Pt 5d."], "structure": {"cell": {"a": 4.365, "c": 8.551}, "sites": [["Mg", "2g", 0, 0, 0.3293], ["Mg", "2h", "1/3", "2/3", 0.1644], ["Pt", "1a", 0, 0, 0], ["Pt", "1d", "1/3", "2/3", 0.5], ["Al", "1e", "2/3", "1/3", 0], ["Ge", "1f", "2/3", "1/3", 0.5]], "relaxed_in": "r²SCAN", "starting_structure": "a calculated one from the Open Quantum Materials Database"}, "values": {"filled_shells": {"Pt 5d": {"electrons_per_atom": 9.2, "centre_eV": -4.16, "lower_mark_eV": -5.4, "upper_mark_eV": -2.7}, "Al 3p": {"electrons_per_atom": 3.0, "centre_eV": -3.15, "lower_mark_eV": -6.2, "upper_mark_eV": -0.6}, "Ge 4s": {"electrons_per_atom": 1.6, "centre_eV": -9.28, "lower_mark_eV": -10.9, "upper_mark_eV": -3.0}, "Ge 4p": {"electrons_per_atom": 3.6, "centre_eV": -3.72, "lower_mark_eV": -6.5, "upper_mark_eV": -0.8}}, "states_at_the_fermi_level_per_eV_per_atom": 0.15, "mean_states_per_eV_per_atom_in_ranges_from_the_fermi_level": {"−1.5 to 0 eV": 0.34, "−0.3 to 0 eV": 0.16, "0 to 0.3 eV": 0.16, "0 to 1.5 eV": 0.21}, "shares_at_the_fermi_level_percent": {"Al 3p": 27, "Ge 4p": 21, "Pt 5d": 17, "Ge 4s": 3, "the rest": 32}, "states_at_the_fermi_level_per_eV_per_atom_of_its_element": {"Pt 5d": 0.1, "Al 3p": 0.33, "Ge 4s": 0.038, "Ge 4p": 0.25}}, "ground_state": {"method": "r²SCAN", "program": "our DFT code", "energy_above_hull_meV_per_atom": 14, "magnetic_order": "none"}, "notes_on_the_results": {"notes": ["Within 1.5 eV of the Fermi level the density of states, per eV and atom and averaged over about 0.1 eV, is highest (0.49) at −0.90 eV. It stays above half of that from −2.68 to −0.53 eV, which reaches beyond those 1.5 eV. Within 1.5 eV of the Fermi level it is lowest (0.15) at the Fermi level."]}, "run_times": {"this_property": ["Our DFT code, r²SCAN single point with density of states (8 atoms, 324 k-points, 2,312-point k-mesh for the density of states): 50 s on 4 vCPUs (AMD EPYC)."]}}